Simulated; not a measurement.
{"formula": "Cd2SeS", "space_group": "P-4m2", "property": "point defect", "of": {"defect": "N on Se's site"}, "method": {"name": "r²SCAN+rVV10 supercell at one k-point, searched from several starting structures in PBEsol, corrected for its size, and set against HSE06's band edges", "program": "VASP 6.6.1, with our DFT code for the band edges and the permittivity, and pydefect 0.10.1 for the correction", "known_error": "Twenty-four acceptors' levels were 0.26 eV from measured ones on average, and mostly too deep, and localised holes were up to 0.8 eV too deep; formation energies were 0.5 eV off for Schottky and Frenkel pairs, nearly all in halides, and a like calculation of neutral oxygen vacancies was 0.8 eV off."}, "notes": ["Charges from +3 to −1 were calculated, in a supercell of 48 atoms whose images lie 11.2 Å apart. There, at one mean-value k-point, away from Γ, VASP relaxed 15 defect structures with PBEsol, and then, with r²SCAN+rVV10, the best at each charge that the defect held. A relaxation stops, often at its first step in the second functional, once it is predicted to gain under 4 meV more in the first or 8 meV in the second, and that gain is counted. One that runs out of steps may have up to 50 meV left. The size correction (after Kumagai and Oba) uses a static permittivity of 9.4.", "N₂ is taken as no richer than at 1000 K and 1 bar, and all else is at 0 K.", "Only the nearest neighbours are listed, so longer bonds may be left out.", "The remaining notes are on the crystal's structure and ground state.", "The gap in r²SCAN+rVV10 is typically 20 to 30% too narrow, by our tests."], "caution": "Some of these results are doubtful; see the notes after them.", "structure": {"cell": {"a": 4.226, "c": 5.973}, "sites": [["Cd", "2g", 0, 0.5, 0.2621], ["Se", "1a", 0, 0, 0], ["S", "1c", 0.5, 0.5, 0.5]], "relaxed_in": "r²SCAN+rVV10", "starting_structure": "a calculated one from the Open Quantum Materials Database"}, "values": {"host_band_gap_eV": 1.76, "stable_charges": [0, -1], "further_charges_may_be_stable": true, "transition_levels": [{"charges": "0/-1", "above_valence_band_eV": 0.42, "below_conduction_band_eV": 1.34}], "formation_energy_with_fermi_level_at_valence_band_top_eV": {"+2": 4.02, "+1": 3.97, "0": 3.43, "-1": 3.85}, "formation_energy_with_fermi_level_in_mid_gap_eV": 2.97, "growth_for_these_energies": {"favours_the_defect": "most", "chemical_potentials_from_elements_at_0_K_eV": {"N": -1.03, "Se": -1.45}, "in_equilibrium_with": ["the phases into which the crystal would decompose, in its place", "elemental Cd", "N₂ gas at 1000 K and 1 bar", "solid CdSe from the Materials Project"]}, "unpaired_electrons": {"0": 1, "-1": 0}}, "ground_state": {"method": "r²SCAN+rVV10", "program": "our DFT code", "energy_above_hull_meV_per_atom": 7, "magnetic_order": "none"}, "notes_on_the_results": {"notes": ["Aligned by the mean electrostatic potential, HSE06's valence-band top lies 0.31 eV below r²SCAN+rVV10's, and its conduction-band bottom 0.25 eV above r²SCAN+rVV10's, whose gap is 1.20 eV with the supercell's settings. Unless it is said below, a deep level stays put while those edges move, so its depth changes by that edge's shift.", "At the level (0/−1) the hole is localised on a single N (one with 4 Cd neighbours), though it is at the point of spreading. Its energy is taken from the orbital that it empties, in the distorted cell with that orbital filled, since r²SCAN would spread it out, and moves with the valence-band top from r²SCAN to HSE06. In our tests holes that spread this far over their neighbours came out 0.2 to 0.3 eV too deep in a cell of the usual size. It isn't known whether the defect can turn positive, since no starting structure put a second hole into the first one's distortion.", "At a charge of −1, it has 4 Cd at 2.17 Å, where Se had 4 Cd at 2.63 Å. At a charge of 0 the defect has the localised hole. 41% of its orbital is on one N, with 17% in all on two Se and 13% in all on two Cd nearby. The N's 4 bonds to Cd, of 2.17 Å, lengthen by between 0.01 and 0.16 Å.", "At a charge of +1 it or the atoms near it can rearrange, but the best such structure that was found misses being stable by 0.54 eV where it comes nearest: it has 4 Cd at 2.15 Å, where Se had 4 Cd at 2.63 Å, and 2 S atoms have moved 1.1 Å towards the defect's site, and two S have formed a bond of 2.14 Å.", "These energies put the crystal 7 meV per atom above its competing phases of other formulas, which is within the functional's error, so it is taken as level with them, which narrows the chemical potentials' range or fixes them.", "The following capture's numbers are only for information, and aren't settled, since the carrier is loosely trapped, and in GaN such a one's emission came out 0.8 eV too low. At a charge of 0 the defect can capture an electron from the conduction-band bottom, which frees 1.34 eV. The atoms then move, by 3.3 amu^½ Å in mass-weighted distance, and give 0.44 eV to phonons, so the emission peaks at 0.90 eV. Of that relaxation, 0.12 eV is the correction for the cell's size, mostly for the ions' polarisation beyond it. The motion and its forces are only those within the cell. By the forces that set off that motion, the phonons' mean energy is 30 meV, and so the Huang–Rhys factor is 15. That makes the band 0.27 eV wide at half its height in the cold, and 0.37 eV at 300 K. The two states' parabolas cross 0.46 eV up, which is the classical barrier to capture without light. Any error in HSE06's gap passes into these energies."]}, "run_times": {"this_property": ["Our DFT code, r²SCAN single point, 2 runs (4 atoms): 4 s (96 k-points) and 8 s (392 k-points) on 4 vCPUs (AMD EPYC).", "Our DFT code, r²SCAN single point with band energies, 2 runs (4 atoms, 96 k-points): 6 s (bands at 3 k-points) and 7 s (bands at 78 k-points) on 4 vCPUs (AMD EPYC).", "Our DFT code, HSE06 single point with band energies (4 atoms, 245 k-points, bands at 1 k-point): 75 s on 16 vCPUs (Intel Xeon).", "Our DFT code, r²SCAN single point with band energies (4 atoms, 245 k-points, bands at 4 k-points): 10 s on 4 vCPUs (Intel Xeon).", "Our DFT code, r²SCAN DFPT Γ-point phonons, permittivity and Born charges with their ground state (4 atoms, 216 k-points, 1,000-point k-mesh for the density and further k-points of its own for the field's response): 3.3 min on 4 vCPUs (Intel Xeon).", "pydefect, finite-size charge corrections, 21 runs: 2 to 3 s each on 4 vCPUs, summing to 47 s.", "Its runs, timed or not, include those on the perfect crystal, and any on an element, but not those behind its hull of competing phases."]}}